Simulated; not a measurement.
{"formula": "Sc4PdZnGa2", "space_group": "R-3m", "property": "orbital make-up of the electronic states", "method": {"name": "r²SCAN, with Löwdin's projections of the states", "program": "our DFT code", "known_error": "In our tests on 61 crystals, our DFT code and VASP agreed within 0.05 eV on a centre and 1 point on a share nine times in ten, but another choice of orbitals often changes a share by 10 to 60% of itself, and typically moves a centre by 0.1 eV, or by 0.3 for an early metal's d and 0.7 for a metal's p."}, "notes": ["Our DFT code projects the states on free atoms' orbitals, made orthogonal by Löwdin's method, and our own script averages over energy, so counts and shares are approximate.", "A shell's centre is the mean energy of the middle 80% of its filled states, over all its element's atoms, and its marks are the means around their 10% and 90% points. Its count includes its share of the bonds, so a formally empty shell has one too.", "In our tests against measurement (in arXiv:1505.05245 and arXiv:2007.11150), r²SCAN put the d states of Zn and Cd 1.6 to 3.2 eV too high.", "Energies are from the Fermi level, and states are counted down to −12 eV, or −17 for Sc 3d, Zn 3d, Ga 4s and Ga 4p. A shell may have gaps between its marks, so its centre is a mean and needn't be a level. Weight in a distant band can pull a mark far out, and the centre too.", "Densities of states are of both spins, and are converged to about 5%, except beside narrow peaks and in dips. Those at the Fermi level are averaged over about 0.1 eV, so beside a steep edge they take in its tail.", "The rest of the states lies in shells that aren't named, such as most elements' outer s, or in no orbital, as between the atoms. Most metals' empty p shells aren't projected on, so their neighbours' counts and shares take in part of that weight.", "The d shell of Sc is wide enough to take in part of the neighbours' states, so its weight in the filled states and at the Fermi level can be too high."], "values": {"filled_shells": {"Sc 3d": {"electrons_per_atom": 1.9, "centre_eV": -1.99, "lower_mark_eV": -5.1, "upper_mark_eV": -0.3}, "Pd 4d": {"electrons_per_atom": 9.3, "centre_eV": -3.59, "lower_mark_eV": -4.1, "upper_mark_eV": -2.5}, "Zn 3d": {"electrons_per_atom": 9.9, "centre_eV": -7.51, "lower_mark_eV": -7.6, "upper_mark_eV": -7.3}, "Ga 4s": {"electrons_per_atom": 1.3, "centre_eV": -6.68, "lower_mark_eV": -7.9, "upper_mark_eV": -3.3}, "Ga 4p": {"electrons_per_atom": 2.9, "centre_eV": -2.35, "lower_mark_eV": -4.8, "upper_mark_eV": -0.7}}, "states_at_the_fermi_level_per_eV_per_atom": 0.45, "mean_states_per_eV_per_atom_in_ranges_from_the_fermi_level": {"−1.5 to 0 eV": 0.53, "−0.3 to 0 eV": 0.47, "0 to 0.3 eV": 0.53, "0 to 1.5 eV": 0.94}, "shares_at_the_fermi_level_percent": {"Sc 3d": 72, "Ga 4p": 9, "Pd 4d": 6, "Ga 4s": 1, "the rest": 12}, "states_at_the_fermi_level_per_eV_per_atom_of_its_element": {"Sc 3d": 0.65, "Pd 4d": 0.21, "Zn 3d": 0.009, "Ga 4s": 0.013, "Ga 4p": 0.15}}, "structure": {"cell": {"a": 4.711, "c": 23.033}, "sites": [["Sc", "6c", 0, 0, 0.1237], ["Sc", "6c", 0, 0, 0.374], ["Pd", "3a", 0, 0, 0], ["Zn", "3b", 0, 0, 0.5], ["Ga", "6c", 0, 0, 0.2486]], "relaxed_in": "r²SCAN", "starting_structure": "a calculated one from the Alexandria database"}, "ground_state": {"method": "r²SCAN", "program": "our DFT code", "energy_above_hull_meV_per_atom": 9, "magnetic_order": "none"}, "notes_on_the_results": {"notes": ["Within 1.5 eV of the Fermi level the density of states, per eV and atom and averaged over about 0.1 eV, is highest (1.29) at +1.05 eV. Within 1.5 eV of the Fermi level it is lowest (0.45) at the Fermi level."]}, "run_times": {"this_property": ["Our DFT code, r²SCAN single point with density of states (8 atoms, 9×9×9 k-mesh, 16×16×16 k-mesh for the density of states): 24 s on 16 vCPUs (AMD EPYC)."]}}